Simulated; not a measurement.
{"formula": "Mg2Zr3NiIr2Al", "space_group": "Amm2", "property": "Bader charges", "method": {"name": "r²SCAN, with Bader's analysis of the density", "program": "our DFT code", "known_error": "In our tests on over 100 crystals, our DFT code's and VASP's mean charges of an element differed by 0.01 e in the median, and by about 0.3 e at most, in perchlorates, where our DFT code's match a calculation with all the electrons."}, "notes": ["A Bader charge is not an oxidation state: in a salt it's usually smaller, and in an alloy it also counts how the atoms share the space.", "Our own script averages the atoms' charges, and gives any maximum of the density on a bond between two like atoms of a non-metal or metalloid to those atoms.", "Electrons between the atoms, as in an electride, count as an atom's unless the density has a maximum there.", "The values leave out spin–orbit coupling."], "structure": {"cell": {"a": 3.464, "b": 12.599, "c": 7.294}, "sites": [["Mg", "4d", 0, 0.1208, 0], ["Zr", "2b", 0.5, 0, 0.303], ["Zr", "4e", 0.5, 0.2013, 0.6684], ["Ni", "2b", 0.5, 0, 0.8458], ["Ir", "4d", 0, 0.1651, 0.379], ["Al", "2a", 0, 0, 0.6268]], "relaxed_in": "r²SCAN", "starting_structure": "a calculated one from the Open Quantum Materials Database"}, "values": {"mean_charges_e": {"Mg": 1.5, "Zr": 1.5, "Ni": -3.0, "Ir": -2.9, "Al": 1.31}, "mean_basin_volumes_Å3": {"Mg": 6.1, "Zr": 15.1, "Ni": 29.7, "Ir": 31.2, "Al": 9.5}}, "ground_state": {"method": "r²SCAN", "program": "our DFT code", "energy_above_hull_meV_per_atom": 39, "magnetic_order": "none"}, "run_times": {"this_property": ["Our DFT code, r²SCAN single point with Bader charges (9 atoms, 576 k-points): 53 s on 4 vCPUs (AMD EPYC)."]}}